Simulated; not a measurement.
{"formula": "CaRu2Ge2", "space_group": "Fddd", "property": "Bader charges", "method": {"name": "r²SCAN, with Bader's analysis of the density", "program": "our DFT code", "known_error": "In our tests on over 100 crystals, our DFT code's and VASP's mean charges of an element differed by 0.01 e in the median, and by about 0.3 e at most, in perchlorates, where our DFT code's match a calculation with all the electrons."}, "notes": ["A Bader charge is not an oxidation state: in a salt it's usually smaller, and in an alloy it also counts how the atoms share the space.", "Our own script averages the atoms' charges, and gives any maximum of the density on a bond between two like atoms of a non-metal or metalloid to those atoms.", "Electrons between the atoms, as in an electride, count as an atom's unless the density has a maximum there."], "caution": "The crystal's structure or ground state is in some doubt; see the notes after the results.", "values": {"mean_charges_e": {"Ca": 1.48, "Ru": -0.69, "Ge": -0.05}, "mean_basin_volumes_Å3": {"Ca": 14.6, "Ru": 22.1, "Ge": 19.2}}, "structure": {"origin_choice": 2, "cell": {"a": 5.824, "b": 10.252, "c": 13.048}, "sites": [["Ca", "8a", 0.125, 0.125, 0.125], ["Ru", "16g", 0.125, 0.125, 0.5078], ["Ge", "16f", 0.125, 0.4419, 0.125]], "relaxed_in": "r²SCAN", "starting_structure": "a guess, made by putting other elements into another crystal's structure, and relaxing or resizing it with learned potentials"}, "ground_state": {"method": "r²SCAN", "program": "our DFT code", "energy_above_hull_meV_per_atom": 37, "magnetic_order": "none"}, "repeats": [{"of": "Bader's analysis", "report": ["The program critic2 divided VASP's r²SCAN density of our DFT code's structure among the atoms by Bader's method.", "Bader charges, in e, as each element's mean: Ca +1.47, Ru −0.70 and Ge −0.03."]}], "notes_on_the_results": {"notes": ["The remaining notes are on the crystal's structure and ground state.", "The crystal lies 37 meV per atom above another structure of this formula, one from the Materials Project in space group I4/mmm."]}, "run_times": {"this_property": ["Our DFT code, r²SCAN single point with Bader charges (10 atoms, 480 k-points): 47 s on 4 vCPUs (Intel Xeon)."]}}